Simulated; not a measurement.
{"formula": "AgRhNpO6", "space_group": "P-31c", "property": "relaxed structure and formation energy", "method": {"name": "r²SCAN", "program": "dft", "known_error": "On compounds of Pa to Cm in our tests, with or without rVV10, it missed over 50 measured formation enthalpies by 0.07 to 0.08 eV per atom and 147 volumes by 2.2% on average."}, "notes": ["A learned potential took the relaxation's first steps, and DFT finished it. No distortion of lower symmetry was looked for, except any that an order of spins or orbitals brings, so the crystal may be unstable against one.", "The values with spin–orbit coupling rest on a further run, with no atom moved and the spins started along c. All the others leave it out. With Pa to Cm we haven't tested the coupling's effect on the formation energy against measurement, and it can differ much between functionals and between programs.", "The hull is built from a list of measured and predicted phases of these elements, in the same method. Most of those were relaxed by a learned potential and then loosely by DFT, which in a few left the potential's cell as it was.", "In our tests the cohesive energies of 22 transition metals missed by 0.4 eV per atom on average, and a compound carries its elements' errors in proportion.", "In our tests the cohesive energies of Th to Cm missed by up to 1 eV per atom.", "The states at the Fermi level are averaged over about 0.1 eV.", "The formation energy is relative to fcc Ag, fcc Rh, α-Np and O₂ molecules.", "Our list of phases has no other structure of this formula, so none was compared.", "A partly filled 5f shell has several states in r²SCAN, and a calculation can end in one that is up to 0.1 eV per atom above the lowest, with another gap and another ranking of the magnetic orders.", "The moments on neptunium are the spins alone, without the orbital moment, which opposes the spin and is usually as large or larger. The real moments on neptunium, and their order, may be quite different, or they may vanish.", "Neptunium has no stable isotope, so this crystal is radioactive.", "r²SCAN puts the filled 5f levels of neptunium too high and the empty ones too low, which can close a gap.", "Without a U, r²SCAN can turn an insulating oxide or halide with moments into a metal.", "r²SCAN can give a metal moments that are too large, or that the real one lacks, and can choose the wrong order."], "structure": {"cell": {"a": 5.28, "c": 9.444}, "sites": [["Ag", "2b", 0, 0, 0], ["Rh", "2c", "1/3", "2/3", 0.25], ["Np", "2d", "2/3", "1/3", 0.25], ["O", "12i", 0.0105, 0.3606, 0.1347]], "relaxed_in": "r²SCAN", "before_relaxation": {"source": "a calculated one from the Alexandria database", "space_group": "P-31c", "cell": {"a": 5.314, "c": 9.974}, "sites": [["Ag", "2b", 0, 0, 0], ["Rh", "2c", "1/3", "2/3", 0.25], ["Np", "2d", "2/3", "1/3", 0.25], ["O", "12i", 0.0028, 0.3577, 0.1396]]}}, "values": {"formation_energy_eV_per_atom": -1.619, "energy_above_hull_meV_per_atom": 61, "cohesive_energy_eV_per_atom": 4.92, "band_gap_eV": 0.0, "states_at_fermi_level_per_eV_per_atom": 0.39, "unenhanced_sommerfeld_coefficient_mJ_per_K2_per_mol_of_atoms": 0.91, "density_g_per_cm3": 7.92, "volume_Å3_per_atom": 12.67, "magnetic_order": "antiferromagnetic", "kind_of_order_is_decided_in_this_method": true, "net_moment_μB_per_formula_unit": 0.0, "formation_energy_with_spin_orbit_eV_per_atom": -1.654, "band_gap_with_spin_orbit_eV": 0.0, "states_at_fermi_level_with_spin_orbit_per_eV_per_atom": 0.41, "dimensions_of_bonding": 3, "is_polar": false, "nearest_neighbours_Å": {"Rh–O": 1.99, "Np–O": 2.06, "Ag–O": 2.27}, "neighbours": {"Ag": "6 O at 2.27 Å [AgO₆ octahedron]", "Rh": "6 O at 1.99 Å [RhO₆ octahedron, angles 84 to 93°]", "Np": "6 O at 2.06 Å [NpO₆ octahedron, angles 80 to 95°]", "O": "1 Rh at 1.99 Å, 1 Np at 2.06 Å and 1 Ag at 2.27 Å"}, "shortest_distances_of_other_pairs_Å": {"Rh–Np": 3.05, "Ag–Rh": 3.86, "Ag–Np": 3.86}, "lowest_mixture_of_other_formulas": [{"formula": "Ag2NpO4", "space_group": "C2/m", "share_of_atoms": 0.389, "formation_energy_eV_per_atom": -1.798, "structure_is_from": "Alexandria"}, {"formula": "RhO2", "space_group": "P4_2/mnm", "share_of_atoms": 0.333, "formation_energy_eV_per_atom": -0.956, "structure_is_from": "the Materials Project"}, {"formula": "NpO3", "space_group": "I4/mcm", "share_of_atoms": 0.222, "formation_energy_eV_per_atom": -2.971, "structure_is_by_analogy": true}, {"formula": "O2", "space_group": "C2/m", "share_of_atoms": 0.056, "formation_energy_eV_per_atom": -0.028, "structure_is_from": "the Materials Project"}], "energy_above_that_mixture_meV_per_atom": 61}, "notes_on_the_results": {"notes": ["Through its 6 O, Ag shares corners with 6 Rh and 6 Np. Through its 6 O, Rh shares edges with 3 Np, and corners with 6 Ag. Through its 6 O, Np shares edges with 3 Rh, and corners with 6 Ag."]}, "run_times": {"relaxation_and_ground_state": ["The learned potential PET-OMat, first guess at the structure, which DFT may not use (18 atoms): 7 s on 4 vCPUs (Intel Xeon).", "r²SCAN single point, 8 runs (18 atoms): from 33 s (150 k-points, light settings) to 3.2 min (75 k-points, spin-polarised, light settings) on 4 vCPUs (Intel Xeon), summing to 9.6 min.", "r²SCAN single point, 32 runs: from 10 s (18 atoms, 75 k-points, spin-polarised, light settings) to 6.3 min (36 atoms, 96 k-points, spin-polarised, light settings) on 16 vCPUs, summing to 52 min.", "r²SCAN relaxation, 2 runs (18 atoms, 196 k-points): 27 s (5 steps) and 1.7 min (spin-polarised, 6 steps) on 16 vCPUs (Intel Xeon).", "r²SCAN single point with band energies (18 atoms, 600 k-points, bands at 144 k-points, spin-polarised): 2.6 min on 16 vCPUs (Intel Xeon).", "r²SCAN single point with density of states (18 atoms, 75 k-points, 600-point k-mesh for the density of states, spin-polarised): 30 s on 16 vCPUs (Intel Xeon).", "r²SCAN+SOC single point with density of states (18 atoms, 75 k-points, 600-point k-mesh for the density of states): 6.9 min on 16 vCPUs (Intel Xeon).", "Together these used 18 vCPU-hours."]}}